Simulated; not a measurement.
{"formula": "CuTiF6", "space_group": "P-1", "property": "electric field gradients and quadrupole couplings", "method": {"name": "r²SCAN+U (U = 3 eV on Cu and 1.4 eV on Ti)", "program": "dft", "known_error": "In our tests on 74 crystals, none a known magnet or with a U, 83 quadrupole couplings lay typically 10% from the measured ones, but small ones can be far off, and in four salts with nearly degenerate d orbitals Fe's Mössbauer splittings were mostly 1.6 to 3 times too large."}, "notes": ["The gradients are for atoms at rest. Vzz is the tensor's principal value of largest size. A coupling is the size of eQVzz/h, for the isotope's tabulated quadrupole moment Q (Stone, IAEA, INDC(NDS)-0833, 2021). A site's number counts its element's sites in the structure's order.", "The gradients are those of the magnetic state, whose order, uneven filling of the orbitals or slight distortion can give a site a gradient or an asymmetry that the structure's symmetry forbids. Where it makes a site's atoms differ, the largest is given. An NQR line leaves out the hyperfine field of that order, which would split it.", "The remaining notes are on the crystal's structure and ground state.", "In our tests on five chlorides and bromides, the gap in r²SCAN with a U was up to 1.5 eV too narrow. We have tested no fluoride, whose gap may be several eV too narrow.", "r²SCAN+U can choose the wrong magnetic order, or give one to a crystal that really has none."], "caution": "The crystal's structure or ground state is in some doubt; see the notes after the results.", "structure": {"cell": {"a": 5.006, "b": 5.098, "c": 5.302, "alpha": 62.53, "beta": 89.9, "gamma": 61.62}, "sites": [["Cu", "1a", 0, 0, 0], ["Ti", "1f", 0.5, 0, 0.5], ["F", "2i", 0.1439, 0.1121, 0.2507], ["F", "2i", 0.2498, 0.119, 0.7427], ["F", "2i", 0.3959, 0.4553, 0.2712]], "relaxed_in": "r²SCAN+U (U = 3 eV on Cu and 1.4 eV on Ti)", "starting_structure": "a calculated one from the Materials Project"}, "values": {"sites": {"Cu": {"Vzz_1e21_V_per_m2": -28.5, "asymmetry": 0.1, "Vzz_axis": "at 89° to its shortest bond (to F)", "isotope": "63Cu", "quadrupole_coupling_size_MHz": 151, "highest_NQR_line_MHz": 75.8}, "Ti": {"Vzz_1e21_V_per_m2": -4.63, "asymmetry": 0.1, "isotope": "49Ti", "quadrupole_coupling_size_MHz": 27.6, "highest_NQR_line_MHz": 5.91}, "F1": {"Vzz_1e21_V_per_m2": 11.0, "asymmetry": 0.24}, "F2": {"Vzz_1e21_V_per_m2": 10.6, "asymmetry": 0.15}, "F3": {"Vzz_1e21_V_per_m2": 6.58, "asymmetry": 0.2}}}, "ground_state": {"method": "r²SCAN+U", "program": "dft", "energy_above_hull_meV_per_atom": 0, "magnetic_order": "antiferromagnetic"}, "notes_on_the_results": {"notes": ["By Löwdin's projections, Cu's d orbitals hold 9.11 electrons, and dxy + dx²−y² − (dxz + dyz)/2 − dz² is −0.82, with z along the axis of Vzz. These counts move charge from anions to cations, so they compare only between sites with like neighbours, and to about 0.03 electron. A positive imbalance makes Vzz more positive, but uneven p orbitals, which aren't counted, often outweigh it.", "The remaining notes are on the crystal's structure and ground state.", "The electrons with a U may settle in several states, and this is the lowest that a search found in this cell."]}, "run_times": {"this_property": ["r²SCAN+U single point with electric field gradients (16 atoms, 196 k-points, spin-polarised): 23 s on 16 vCPUs (AMD EPYC).", "r²SCAN+U single point (16 atoms, 196 k-points, spin-polarised): 30 s on 16 vCPUs (AMD EPYC).", "Together these used 14 vCPU-minutes."]}}